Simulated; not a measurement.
{"formula": "Bi2O2(SeO3)", "space_group": "Aem2", "property": "relaxed structure and ground state", "method": {"name": "revPBE+D3", "program": "dft", "in_general": "The crystal is relaxed with density functional theory in a plane-wave PAW code, using revPBE+D3, with spin. That is revPBE, a GGA functional, with the D3(BJ) correction for dispersion forces. DFT starts from a learned potential's guess (PET-MAD or PET-OMat) where that lies near the starting structure, and from the starting structure too where the guess goes far. A few collinear magnetic orders are tried wherever a moment survives, and the relaxation keeps the starting symmetry unless such an order lowers it. All this is at 0 K, for perfectly ordered crystals, without zero-point energy, spin–orbit coupling or a Hubbard U.", "caveats": ["Spin–orbit coupling, which is left out, may narrow this gap. In our tests on 266 insulators with bismuth, pooled over methods from PBE and r²SCAN to hybrids and G₀W₀, it took 0.45 eV off the gap in the median, and up to 1.7."]}, "structure": {"cell": {"a": 11.372, "b": 16.381, "c": 5.526}, "sites": [["Bi", "4c", 0.1175, 0.25, 0], ["Bi", "4c", 0.3766, 0.25, 0.477], ["Bi", "8d", 0.1123, 0.0851, 0.4708], ["Se", "8d", 0.3627, 0.0856, 0.9626], ["O", "4a", 0, 0, 0.2517], ["O", "4c", 0.2021, 0.25, 0.3694], ["O", "8d", 0.0086, 0.1628, 0.2035], ["O", "8d", 0.2379, 0.05, 0.1006], ["O", "8d", 0.2967, 0.1557, 0.7659], ["O", "8d", 0.4266, 0.1472, 0.1797]], "relaxed_in": "revPBE+D3", "starting_structure": "a measured one from the Crystallography Open Database", "before_relaxation": {"space_group": "Aem2", "cell": {"a": 11.425, "b": 16.244, "c": 5.487}, "sites": [["Bi", "4c", 0.1211, 0.25, 0], ["Bi", "4c", 0.3767, 0.25, 0.4642], ["Bi", "8d", 0.1106, 0.0854, 0.4611], ["Se", "8d", 0.3582, 0.0867, 0.9544], ["O", "4a", 0, 0, 0.2511], ["O", "4c", 0.2027, 0.25, 0.3631], ["O", "8d", 0.0123, 0.1619, 0.1891], ["O", "8d", 0.2312, 0.0565, 0.0801], ["O", "8d", 0.3046, 0.155, 0.7471], ["O", "8d", 0.4191, 0.1487, 0.1661]]}}, "values": {"volume_Å3_per_atom": 16.08, "density_g_per_cm3": 7.45, "formation_energy_eV_per_atom": -1.113, "band_gap_eV": 2.89, "least_direct_gap_eV": 2.95, "magnetic_order": "none"}, "measured": ["Measured at an unlisted temperature: a = 11.425 Å, b = 16.244 Å and c = 5.487 Å (Rademacher et al., Zeitschrift für Kristallographie - New Crystal Structures 216, 29, 2001; COD 8100904). The relaxed volume is 1.1% larger. In the measured cell, the relaxed fractional coordinates put every atom within 0.14 Å of its measured place."], "notes_on_the_results": {"notes": ["Relaxed Bi₂O₂(SeO₃): space group Aem2, 32 atoms in the primitive cell, 16.08 Å³ per atom, 7.45 g/cm³", "Neighbours: Bi1 has 7 O (3 at 2.20 to 2.26 and 4 at 2.60 to 2.87 Å). Bi2 has 5 O (1 at 2.07, 2 at 2.40 and 2 at 2.42 Å) [2 more O at 3.02 Å]. Bi3 has 8 O at 2.24 to 2.94 Å. Se has 3 O (1 at 1.71, 1 at 1.73 and 1 at 1.75 Å) [SeO₃ trigonal pyramid]. O1 has 4 Bi (2 at 2.24 and 2 at 2.45 Å). O2 has 4 Bi (1 at 2.07, 1 at 2.26 and 2 at 2.94 Å, the nearest two 132° apart). O3 has 4 Bi (3 at 2.20 to 2.28 and 1 at 2.60 Å). O4 has 1 Se at 1.71 Å and 2 Bi at 2.56 and 2.73 Å. O5 has 1 Se at 1.75 Å and 3 Bi (1 at 2.40, 1 at 2.87 and 1 at 2.90 Å). O6 has 1 Se at 1.73 Å and 1 Bi at 2.42 Å (Se–O–Bi 141°). The shortest Bi–Bi distance is 3.75 Å.", "The strongest bonds, judged by their lengths, form layers, and the shortest contact between those is Bi–O at 3.02 Å.", "Formation energy: −1.113 eV per atom, from rhombohedral Bi (space group R-3m), trigonal Se (space group P3_121) and O₂ molecules.", "Magnetism: no moments survive from a start with parallel spins.", "Band gap (revPBE+D3): 2.89 eV, indirect, from the zone-boundary point k = (0.5, 1, 0) to the zone-boundary point k = (0.5, 0, 0). The least direct gap is 2.95 eV, at the zone-boundary point k = (0.5, 1, 0). Spin–orbit coupling, which is left out, may narrow this gap. In our tests on 266 insulators with bismuth, pooled over methods from PBE and r²SCAN to hybrids and G₀W₀, it took 0.45 eV off the gap in the median, and up to 1.7. Here k is in the reciprocal axes of the conventional cell."]}, "run_times": {"this_calculation": ["The learned potential PET-MAD, first guess at the structure, which DFT may not use (32 atoms): 16 s on 4 vCPUs (AMD EPYC).", "revPBE+D3 single point (32 atoms, 16 k-points, spin-polarised): 25 s on 4 vCPUs (AMD EPYC).", "revPBE+D3 relaxation (32 atoms, 16 k-points, 10 steps): 87 s on 4 vCPUs (AMD EPYC).", "revPBE+D3 relaxation (32 atoms, 96 k-points, 2 steps): 33 s on 16 vCPUs (Intel Xeon).", "revPBE+D3 single point with band energies, 2 runs (32 atoms, 16 k-points): 16 s (bands at 32 k-points) and 34 s (bands at 49 k-points) on 16 vCPUs.", "s-dftd3, D3 dispersion energies at several volumes (32 atoms): 2 s on 4 vCPUs (AMD EPYC).", "Together these used 31 vCPU-minutes."]}}